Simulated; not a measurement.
{"formula": "LaGaTe2", "space_group": "P2_1/m", "property": "point defect", "of": {"defect": "interstitial H"}, "method": {"name": "DD-RSH-CAM supercell at one k-point, with the atoms held where r²SCAN+rVV10 left them after a search in PBEsol, and corrected for its size", "program": "VASP 6.6.1, with our DFT code for the band gap and the permittivities, and pydefect 0.10.1 for the correction", "known_error": "Hydrogen's levels were 0.13 eV from measured ones on average in eight semiconductors."}, "notes": ["Charges from +1 to −1 were calculated, in a supercell of 48 atoms whose images lie 11.0 Å apart. There, at one mean-value k-point, away from Γ, VASP relaxed 13 defect structures with PBEsol, and then, with r²SCAN+rVV10, the best at each charge that the defect held. A relaxation stops, often at its first step in the second functional, once it is predicted to gain under 4 meV more in the first or 8 meV in the second, and that gain is counted. One that runs out of steps may have up to 50 meV left. The size correction (after Kumagai and Oba) uses a static permittivity of 20 to 39 by axis.", "Only its likeliest places were calculated, so a lower one may have been missed. Only the nearest neighbours are listed, so longer bonds may be left out.", "The remaining notes are on the crystal's structure and ground state.", "The gap in r²SCAN+rVV10 is typically 20 to 30% too narrow, by our tests."], "caution": "Some of these results are doubtful; see the notes after them.", "structure": {"cell": {"a": 6.293, "b": 4.503, "c": 8.839, "beta": 110.32}, "sites": [["La", "2e", 0.1359, 0.25, 0.2919], ["Ga", "2e", 0.2663, 0.25, 0.8125], ["Te", "2e", 0.7043, 0.25, 0.4207], ["Te", "2e", 0.7241, 0.25, 0.9306]], "relaxed_in": "r²SCAN+rVV10", "starting_structure": "a calculated one from the Alexandria database"}, "values": {"host_band_gap_eV": 1.37, "stable_charges": [1, -1], "further_charges_may_be_stable": true, "transition_levels": [{"charges": "+1/-1", "above_valence_band_eV": 0.99, "below_conduction_band_eV": 0.38}]}, "ground_state": {"method": "r²SCAN+rVV10", "program": "our DFT code", "energy_above_hull_meV_per_atom": 23, "magnetic_order": "none"}, "notes_on_the_results": {"notes": ["VASP then ran DD-RSH-CAM on three of the defect's structures and on the perfect cell, with the atoms held. Those are the states that were stable in r²SCAN or might become so, and the hybrid hasn't tested any other charge. The valence-band top is the perfect cell's highest level, moved by r²SCAN's step from its k-point to the true top, and the gap of 1.4 eV is DD-RSH-CAM's by our DFT code. These values leave out spin–orbit coupling, which narrows the ground state's gap by 0.06 eV. DD-RSH-CAM's share of exact exchange falls from 100% at short range to 7% at long range, which is the inverse of the crystal's electronic permittivity, and is half way between at 0.4 Å.", "As the Fermi level rises through the gap, the defect's charge goes from +1 to −1. (+1/−1) lies 0.99 eV above the valence-band top and 0.38 eV below the conduction-band bottom. It takes more than one electron at once, but there the charge 0 lies 0.03 eV higher, so near that a negative U isn't shown.", "Counting from the valence-band top, the study from r²SCAN+rVV10's energies, in HSE06's gap of 1.5 eV, has (+1/−1) at 1.05 eV. That puts (+1/−1) 0.47 eV below HSE06's conduction-band bottom.", "At a charge of +1, it has 1 Ga at 1.58 Å, and one Ga atom has moved 0.8 Å away from it. At a charge of −1, it has 1 Ga at 2.06 Å and 2 La at 2.17 Å.", "Much of the conduction-band bottom lies on La, whose 4f levels r²SCAN+rVV10 misplaces, so the defect's levels are less sure than usual."]}, "run_times": {"this_property": ["Our DFT code, r²SCAN DFPT permittivity and Born charges with their ground state (8 atoms, 96 k-points, 288-point k-mesh for the density and further k-points of its own for the field's response): 7.1 min on 4 vCPUs (Intel Xeon 6975P-C).", "Our DFT code, RPA@r²SCAN dielectric matrix at one q-point with its ground state (8 atoms, 2 k-points, 980 empty bands, 150 eV screening cutoff): 11 s on 16 vCPUs (AMD EPYC).", "Our DFT code, DD-RSH-CAM single point (8 atoms, 72 k-points): 78 s on 16 vCPUs (AMD EPYC).", "Our DFT code, DD-RSH-CAM's screened stand-in single point with band energies (8 atoms, 72 k-points, bands at 6 k-points): 7.8 min on 16 vCPUs (Intel Xeon).", "Our DFT code, r²SCAN single point, 2 runs (8 atoms): 6 s (36 k-points) and 18 s (160 k-points) on 4 vCPUs (Intel Xeon).", "Our DFT code, r²SCAN single point with band energies, 4 runs (8 atoms, 36 k-points): from 8 s (bands at 20 k-points) to 18 s (bands at 110 k-points) on 4 vCPUs, summing to 52 s.", "Our DFT code, r²SCAN single point with band energies (8 atoms, 36 k-points, bands at 46 k-points): 5 s on 16 vCPUs (AMD EPYC).", "Our DFT code, HSE06 single point with band energies (8 atoms, 72 k-points, bands at 6 k-points): 4.0 min on 16 vCPUs (Intel Xeon).", "Our DFT code, r²SCAN single point with band energies (8 atoms, 96 k-points, bands at 4 k-points): 7 s on 4 vCPUs (AMD EPYC 9R45).", "Our DFT code, r²SCAN DFPT Γ-point phonons, permittivity and Born charges with their ground state (8 atoms, 96 k-points, 288-point k-mesh for the density and further k-points of its own for the field's response): 99 s on 16 vCPUs (AMD EPYC).", "pydefect, finite-size charge corrections, 15 runs: 2 to 5 s each on 4 vCPUs, summing to 44 s.", "Its runs, timed or not, include those on the perfect crystal, and the semilocal search for the defect's structures."]}}